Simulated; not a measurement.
{"formula": "Sr3Mn2O6", "space_group": "I4/mmm", "property": "effective masses", "method": {"name": "r²SCAN+U without spin–orbit coupling or phonons, as the bare bands' conductivity masses, averaged over each edge's carriers at 300 K", "program": "The DFT code and BoltzTraP2 26.3.1"}, "notes": ["A carrier's mass is the harmonic mean over directions.", "The distance to the next band is the least at one k-point, among the states within 0.1 eV of the edge.", "The moments are held in their order, which a real crystal may have lost at 300 K. Another order, even of nearly the same energy, can halve or double a heavy mass.", "Values are capped at 50 mₑ. A heavier mass is only rough, and the interpolation's noise can make it far too light.", "These masses can depend strongly on the U, and with the same U two codes differed by a quarter in one of our tests. Real carriers in such a crystal may hop as small polarons, which are left out.", "The remaining notes are on the crystal's structure and ground state.", "In our tests on oxides, the gap in r²SCAN with a U missed measured ones by 0.5 eV on average, and was about as often too wide as too narrow.", "r²SCAN+U can choose the wrong magnetic order, or give one to a crystal that really has none."], "caution": "Some of these results are doubtful; see the notes after them.", "structure": {"cell": {"a": 3.807, "c": 20.427}, "sites": [["Sr", "2a", 0, 0, 0], ["Sr", "4e", 0, 0, 0.1843], ["Mn", "4e", 0, 0, 0.4029], ["O", "4e", 0, 0, 0.3045], ["O", "8g", 0, 0.5, 0.0839]], "relaxed_in": "r²SCAN+U (U = 1.7 eV on Mn)", "starting_structure": "a calculated one from the Alexandria database"}, "values": {"electron_mass_mₑ": 1.1, "electron_masses_by_direction_mₑ": {"in the ab plane": 0.76, "along c": "over 50"}, "electron_density_of_states_mass_mₑ": 2.5, "effective_density_of_conduction_states_at_300_K_per_cm3": 9.7e+19, "distance_to_the_next_conduction_band_of_its_spin_eV": 0.02, "hole_mass_mₑ": 3.6, "hole_masses_by_direction_mₑ": {"in the ab plane": 6.7, "along c": 1.9}, "hole_density_of_states_mass_mₑ": 12, "effective_density_of_valence_states_at_300_K_per_cm3": 1.1e+21, "distance_to_the_next_valence_band_of_its_spin_eV": 0.0}, "ground_state": {"method": "r²SCAN+U", "program": "dft", "energy_above_hull_meV_per_atom": 27, "magnetic_order": "antiferromagnetic"}, "notes_on_the_results": {"notes": ["Electrons: 0.76 mₑ in the ab plane and 2000 along c, with a harmonic mean of 1.14. Their density-of-states mass, with all bands and valleys, is 2.47 mₑ. At the edge's own wavevector, the next band of its spin lies 0.03 eV higher. Among the states within 0.1 eV of the edge, that vertical distance falls to about 0.02 eV.", "The gap of these bands, 1.20 eV, is well under HSE06's, 2.58, but HSE06 can overstate the gaps of such compounds, so either may be the nearer.", "The magnetic cell is twice as large as the crystal's primitive cell. That folds the bands, so the next band can be the same one, brought from another wavevector.", "The remaining notes are on the crystal's structure and ground state.", "Another structure of this formula, one built by analogy with a form of Sr₃Co₂O₆, in space group R-3c, lies 23 meV per atom below the crystal.", "In rougher runs, whose k-points may differ, another magnetic order lies only 1.7 meV per Mn above the one that is given, and has a gap in r²SCAN+U that is about 0.8 eV narrower."], "on_the_method": {"known_error": "We have no test on magnets or on bands as narrow as its holes', whose masses depend strongly on the functional and the U, and whose real carriers often hop as small polarons."}}, "run_times": {"this_property": ["r²SCAN+U single point with band energies, 7 runs (22 atoms, 128 k-points, spin-polarised): from 13 s (bands at 1 k-point) to 90 s (bands at 320 k-points) on 16 vCPUs (AMD EPYC), summing to 5.2 min.", "BoltzTraP2, band interpolation and Boltzmann transport (22 atoms, 8 bands, 502 irreducible k-points): 18 s on 4 vCPUs (AMD EPYC).", "Together these used 84 vCPU-minutes."]}}